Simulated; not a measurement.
{"formula": "Mo2BC", "space_group": "Cmcm", "property": "the elastic constants, and the bulk, shear and Young's moduli", "method": {"name": "small strains, starting from the crystal as relaxed in r²SCAN+D4", "program": "our DFT code", "run_in": "r²SCAN+D4", "as_run": ["Our DFT code strained the relaxed crystal, in r²SCAN+D4."], "in_general": "The cell is strained slightly along each independent direction, its atoms are relaxed, and the elastic constants are read from the stresses, in the ground state's own method and magnetic order. The moduli are Hill's means for a dense polycrystal at 0 K. They say how a perfect crystal gives at first, and nothing of when it yields or breaks. Our DFT code, VASP or ABINIT gives the forces and stresses, and our own scripts fit the constants to them. Outside our DFT code they also relax the atoms, and they correct VASP's stress for its cutoff."}, "notes": ["Our DFT code strained the relaxed crystal, in r²SCAN+D4."], "values": {"bulk_modulus_in_GPa": 340, "shear_modulus_in_GPa": 201, "Young's_modulus_in_GPa": 504}, "structure": {"cell": {"a": 3.09, "b": 17.354, "c": 3.058}, "sites": [["Mo", "4c", 0, 0.0717, 0.25], ["Mo", "4c", 0, 0.3154, 0.25], ["B", "4c", 0, 0.4715, 0.25], ["C", "4c", 0, 0.1914, 0.25]], "relaxed_in": "r²SCAN+D4", "starting_structure": "a calculated one from the Materials Project"}, "notes_on_the_results": {"notes": ["Elastic constants in GPa (atoms relaxed under strains of about 2%, x along a and y in the plane of a and b): C₁₁ = 570, C₁₂ = 214, C₁₃ = 226, C₂₂ = 597, C₂₃ = 206, C₃₃ = 599, C₄₄ = 183, C₅₅ = 274, C₆₆ = 188.", "A polycrystal, by Hill's mean: bulk modulus 340 GPa, shear modulus 201 GPa, Young's modulus 504 GPa, Poisson's ratio 0.25.", "A scan of these strained cells with the program dftd4 found no sharp step in D4."]}, "run_times": {"this_calculation": ["Our DFT code, r²SCAN+D4 relaxation in a fixed cell for the elastic constants, 7 runs (8 atoms, 22×22×22 k-mesh): from 2.4 min to 6.8 min (both of those: 5 steps) on 16 vCPUs, summing to 26 min.", "dftd4, D4 dispersion coefficients under strain (8 atoms): 1 s on 4 vCPUs (AMD EPYC).", "Together these used 6.9 vCPU-hours."]}}